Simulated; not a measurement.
{"formula": "CaIrSn", "space_group": "P-62m", "property": "electric field gradients and quadrupole couplings", "method": {"name": "r²SCAN", "program": "dft", "known_error": "These runs use's own PAW data, which differ from the ground state's."}, "notes": ["The gradients are for atoms at rest. Vzz is the tensor's principal value of largest size. A coupling is the size of eQVzz/h, for the isotope's tabulated quadrupole moment Q (Stone, IAEA, INDC(NDS)-0833, 2021). A site's number counts its element's sites in the structure's order.", "Spin–orbit coupling is left out, which can move the gradients at and beside Ir and Sn. In our tests it moved some heavy elements' by next to nothing, and Bi's in Bi₂Se₃ by over half."], "caution": "Some of these results are doubtful; see the notes after them.", "structure": {"cell": {"a": 7.208, "c": 4.278}, "sites": [["Ca", "3f", 0.4119, 0, 0], ["Ir", "1a", 0, 0, 0], ["Ir", "2d", "1/3", "2/3", 0.5], ["Sn", "3g", 0.7466, 0, 0.5]], "relaxed_in": "r²SCAN", "starting_structure": "a calculated one from the Alexandria database"}, "values": {"sites": {"Ca": {"Vzz_1e21_V_per_m2": -1.35, "asymmetry": 0.12, "isotope": "43Ca", "quadrupole_coupling_size_MHz": 1.33, "highest_NQR_line_MHz": 0.286}, "Ir1": {"Vzz_1e21_V_per_m2": -4.99, "asymmetry": 0.0, "Vzz_axis": "along c", "isotope": "191Ir", "quadrupole_coupling_size_MHz": 98.5, "highest_NQR_line_MHz": 49.2}, "Ir2": {"Vzz_1e21_V_per_m2": 16.7, "asymmetry": 0.0, "Vzz_axis": "along c", "isotope": "191Ir", "quadrupole_coupling_size_MHz": 329, "highest_NQR_line_MHz": 165}, "Sn": {"Vzz_1e21_V_per_m2": -6.1, "asymmetry": 0.42}}}, "ground_state": {"method": "r²SCAN", "program": "dft", "energy_above_hull_meV_per_atom": 42, "magnetic_order": "none"}, "notes_on_the_results": {"notes": ["By Löwdin's projections in the DFT code, Ir1's d orbitals hold 8.22 electrons, and dxy + dx²−y² − (dxz + dyz)/2 − dz² is +0.20, with z along the axis of Vzz; Ir2's d orbitals hold 8.36 electrons, and dxy + dx²−y² − (dxz + dyz)/2 − dz² is −0.24, with z along the axis of Vzz. These counts move charge from anions to cations, so they compare only between sites with like neighbours, and to about 0.03 electron. A positive imbalance makes Vzz more positive, but uneven p orbitals, which aren't counted, often outweigh it.", "The gradient at Ir1 and Ir2 is less sure than the known error says.", "At Ca and Sn, a coarser mesh of k-points may change the gradient by up to a quarter, or by 0.04 × 10²¹ V/m² where it is small.", "The remaining notes are on the crystal's structure and ground state.", "Another structure of this formula, one from OQMD in space group Pnma, lies 40 meV per atom below the crystal."]}, "run_times": {"this_property": ["r²SCAN single point with electric field gradients (9 atoms, 2,736 k-points): 2.5 min on 4 vCPUs (Intel Xeon).", "r²SCAN single point with electric field gradients on a coarser k-mesh as a check (9 atoms, 1,215 k-points): 52 s on 4 vCPUs (Intel Xeon).", "r²SCAN single point (9 atoms, 588 k-points): 52 s on 4 vCPUs (Intel Xeon).", "Together these used 17 vCPU-minutes."]}}